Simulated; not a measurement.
{"material": "amorphous SiO₂/largely crystalline HfO₂ with an oxide layer of 75% Ge and 25% Al", "family": "dipole layers between amorphous silica and largely crystalline hafnia", "design": {"dopant": "Ge", "codopant": "Al", "share": 25}, "added_cations_1e14_per_cm2": {"Al": 1.81, "Ge": 5.44}, "method": "Learned potentials made this structure. NEP89 quenched the two films, and PET-MAD relaxed them, and then, with every mass set to 25 u, melted the middle of the stack at 5000 K, held it at 3200 K for 4.5 ps, cooled it to 1400 K in 9 ps and then to 100 K, and relaxed it. r²SCAN at 500 eV (PAW, Γ point, dipole correction) then relaxed it for up to 12 steps, towards 0.12 eV/Å. Atoms tagged 0 stayed where the potentials put them, and those tagged 2 moved as one body. The undoped stacks' and crystalline oxides' values were calculated beforehand in the DFT code, with the same PAW files. A threshold shift is the vacuum step of a blank, which is the same stack with a layer of HfO₂, less this stack's.", "check_against_measurements": "This method missed its check: for six elements, differences between mean shifts were 0.32 V off, where 0.25 was allowed and predicting no change gives 0.44. That supports a large change's direction, and not its size. The other quantities are unchecked. Measured with Al alone, in other stacks: +40 mV for each 10¹⁴/cm² (Suarez-Segovia et al., IEEE Electron Device Letters), and +0.12 V for 0.56 nm of its oxide (Zheng et al., IEEE Transactions on Electron Devices, 2022). No measured shift was compared for Ge.", "limits": "There is no silicon channel, gate metal or fixed charge, and the layer was put at the interface by hand. The potentials have no explicit long-range electrostatics. PET-MAD's energies favour large dipoles more than r²SCAN's do, so it probably exaggerates differences between layers. The slab's free faces can set its gap. The melt's height is fixed by an assumed volume for each oxide, which the added thickness mostly repeats.", "note": "This is one small glass. Its step scatters from glass to glass by 0.6 to 1.2 V, depending on the layer, so only the mean of many is a prediction. A state's shares are as the DFT code divides it among the atoms, and another division would give other shares.", "zero_of_the_shifts": "The blank only adds HfO₂ to HfO₂, which should shift nothing, yet its vacuum step lies 0.26 ± 0.05 V from that of the stack with no layer, for an unknown cause. So the zero of these shifts is unsure by about that much, and those from the blank were mostly more negative than the measured ones.", "threshold_shift_of_all_cells_V": {"mean": 0.017, "standard_error": 0.077, "cells": 126, "mean_from_the_stack_with_no_layer": 0.277}, "r2SCAN": {"vacuum_step_hafnia_less_silica_eV": -1.32, "slab_gap_eV": 3.976, "highest_filled_state_shares": {"Si": 0.0, "O": 0.96, "Hf": 0.01, "Ge": 0.02, "Al": 0.0}, "lowest_empty_state_shares": {"Si": 0.01, "O": 0.51, "Hf": 0.34, "Ge": 0.14, "Al": 0.0}, "threshold_shift_V": -0.22, "largest_force_left_eV_per_angstrom": 0.089, "dopants": {"Al": {"effective_coordination_number": 4.11, "oxygen_bond_angstrom": 1.802, "share_of_its_oxygens_on_Si": 0.22, "share_of_its_oxygens_on_Hf": 0.67}, "Ge": {"effective_coordination_number": 4.26, "oxygen_bond_angstrom": 1.772, "share_of_its_oxygens_on_Si": 0.33, "share_of_its_oxygens_on_Hf": 0.58}}, "Si_O_Si_bridges": 39, "oxygens_on_one_Si": 18, "O_O_bonds": 0}, "structure_from_the_learned_potentials": {"cell_angstrom": [10.5, 10.5, 30.0], "elements": "Si O Si O O O O Si Si Si O Si Si O O O O O Si O O O Si Si O O Si O O Si Si O Si O O O O O Si O O Si O O O O O Si Si O O O O Si Si O O O O O O Si Si O O O O Si O Si O O O Hf Hf O Hf Hf O Hf Hf O O O O O O O O O Hf Hf Hf O O O O O O O Hf Hf Hf Hf O O O O Hf O O O Hf O O Hf O O O O O Hf O O O O O Hf O O O O Hf O Hf Hf Hf Hf O O O O O Hf Ge O O Ge O Al O O Ge O Ge O O O Ge O O O Al O O Ge O", "tags": "11111001000011011001110101010110000100111000010100101100000111001011101122211121121121111122211112121112121211111212221211212212111211111211122111111111111111111111111", "positions_angstrom": [[6.41, 6.916, 10.073], [6.01, 1.855, 15.902], [1.277, 2.485, 10.604], [3.882, 4.762, 10.924], [7.062, 0.778, 9.913], [4.228, 0.771, 6.432], [3.615, 0.023, 8.786], [0.492, 6.697, 10.508], [8.544, 1.323, 6.548], [1.654, 8.799, 7.052], [7.317, 7.693, 6.529], [6.32, 3.353, 6.584], [7.212, 3.387, 12.505], [8.69, 3.853, 12.919], [10.498, 6.438, 8.973], [6.611, 8.53, 10.28], [6.937, 2.012, 13.351], [3.289, 8.769, 6.883], [4.272, 9.977, 7.401], [4.496, 2.993, 18.196], [0.285, 9.841, 12.768], [0.839, 3.908, 13.85], [1.027, 1.058, 6.263], [6.283, 2.254, 9.733], [3.034, 5.487, 8.449], [4.768, 2.325, 10.411], [7.544, 6.204, 7.171], [10.194, 8.008, 11.031], [8.376, 9.32, 8.412], [4.0, 3.269, 11.519], [8.273, 10.148, 18.842], [3.107, 3.1, 7.558], [0.102, 6.146, 7.393], [7.594, 2.522, 5.999], [7.888, 10.376, 6.132], [5.214, 10.143, 12.322], [9.104, 5.886, 6.864], [1.35, 9.315, 8.594], [7.251, 1.572, 14.882], [9.794, 10.496, 10.276], [2.136, 6.789, 10.522], [2.081, 4.222, 8.093], [1.308, 1.248, 7.869], [0.946, 4.78, 7.086], [2.177, 1.953, 5.485], [10.383, 2.673, 11.343], [8.712, 1.345, 8.192], [8.57, 9.83, 16.014], [7.343, 9.203, 7.132], [6.665, 4.953, 6.591], [10.107, 9.93, 15.699], [1.139, 9.95, 6.005], [8.632, 2.206, 15.448], [3.442, 5.99, 9.954], [8.544, 0.18, 9.316], [5.803, 9.532, 7.524], [6.145, 2.661, 8.062], [0.892, 7.412, 6.744], [7.179, 6.339, 8.75], [7.06, 3.189, 10.868], [1.412, 3.565, 9.419], [9.806, 9.487, 11.579], [2.012, 0.276, 8.98], [4.918, 3.121, 5.747], [0.085, 5.484, 11.494], [10.025, 1.533, 5.903], [1.701, 0.946, 10.373], [5.724, 3.025, 17.002], [6.991, 6.202, 11.394], [3.613, 2.255, 6.258], [4.793, 6.851, 9.836], [7.541, 10.421, 14.831], [2.11, 9.643, 22.666], [9.116, 7.972, 23.797], [0.377, 5.535, 22.188], [0.44, 8.849, 20.559], [9.062, 2.633, 21.368], [9.044, 6.331, 15.983], [9.125, 4.546, 22.694], [0.016, 2.616, 15.868], [5.483, 7.668, 19.781], [7.367, 6.727, 23.924], [3.997, 8.662, 20.416], [7.274, 1.382, 21.475], [5.614, 1.58, 23.371], [9.312, 6.416, 18.308], [5.966, 6.759, 14.81], [0.841, 1.437, 14.44], [0.385, 6.226, 20.275], [3.738, 0.585, 17.272], [3.857, 0.244, 23.203], [7.358, 0.244, 23.215], [5.613, 7.98, 23.79], [0.362, 7.101, 15.636], [3.986, 3.766, 20.812], [9.006, 0.88, 19.624], [2.146, 9.497, 18.768], [3.868, 9.166, 24.506], [7.858, 0.023, 17.327], [9.117, 1.576, 23.387], [0.559, 0.18, 19.452], [1.275, 9.944, 14.447], [2.638, 2.072, 17.751], [3.877, 5.538, 22.187], [4.73, 8.071, 17.86], [2.116, 1.58, 23.369], [7.319, 9.018, 19.612], [2.105, 7.073, 21.99], [7.663, 4.861, 18.77], [3.978, 1.385, 21.498], [9.607, 9.211, 18.572], [8.489, 6.172, 14.119], [2.12, 2.523, 21.545], [5.627, 4.552, 22.684], [7.426, 6.401, 20.209], [0.356, 0.242, 23.214], [5.607, 7.072, 21.984], [3.866, 6.725, 23.927], [9.373, 3.916, 19.32], [0.362, 9.162, 24.515], [8.295, 9.827, 12.094], [5.19, 6.155, 16.521], [7.356, 9.165, 24.515], [3.623, 6.155, 20.168], [2.126, 4.55, 22.685], [0.367, 6.721, 23.933], [7.283, 3.814, 20.87], [7.382, 5.536, 22.186], [0.417, 3.586, 21.233], [2.342, 8.914, 16.196], [5.065, 9.337, 15.109], [5.615, 9.645, 22.655], [2.546, 2.627, 14.033], [7.302, 5.819, 16.984], [0.38, 5.009, 18.568], [9.282, 7.656, 19.945], [5.65, 2.598, 21.7], [2.112, 7.975, 23.795], [3.131, 0.676, 14.143], [2.725, 8.775, 13.479], [0.37, 1.077, 21.358], [9.119, 7.069, 21.989], [9.11, 9.639, 22.669], [2.156, 7.845, 20.014], [6.668, 9.305, 11.826], [6.778, 8.088, 13.117], [7.007, 3.197, 17.94], [1.875, 7.227, 16.456], [10.194, 4.559, 16.645], [6.551, 8.508, 14.83], [2.277, 3.014, 15.967], [2.396, 2.844, 11.734], [6.954, 6.2, 13.231], [1.586, 6.863, 18.189], [10.309, 4.065, 12.446], [6.31, 4.563, 13.182], [4.285, 3.101, 13.089], [2.284, 4.193, 18.639], [4.124, 9.755, 13.704], [0.584, 1.574, 17.507], [2.033, 1.657, 19.659], [5.399, 5.512, 18.663], [3.48, 9.41, 17.5], [3.237, 6.222, 16.118], [5.184, 4.26, 16.126], [3.936, 4.576, 19.189], [8.006, 8.275, 15.909]]}, "structure_after_r2SCAN": {"cell_angstrom": [10.5, 10.5, 30.0], "elements": "Si O Si O O O O Si Si Si O Si Si O O O O O Si O O O Si Si O O Si O O Si Si O Si O O O O O Si O O Si O O O O O Si Si O O O O Si Si O O O O O O Si Si O O O O Si O Si O O O Hf Hf O Hf Hf O Hf Hf O O O O O O O O O Hf Hf Hf O O O O O O O Hf Hf Hf Hf O O O O Hf O O O Hf O O Hf O O O O O Hf O O O O O Hf O O O O Hf O Hf Hf Hf Hf O O O O O Hf Ge O O Ge O Al O O Ge O Ge O O O Ge O O O Al O O Ge O", "tags": "11111001000011011001110101010110000100111000010100101100000111001011101122211121121121111122211112121112121211111212221211212212111211111211122111111111111111111111111", "positions_angstrom": [[6.4, 6.967, 10.027], [6.089, 1.867, 15.778], [1.288, 2.493, 10.594], [3.901, 4.809, 10.902], [7.064, 0.784, 9.922], [4.228, 0.771, 6.432], [3.615, 0.023, 8.786], [0.513, 6.725, 10.488], [8.544, 1.323, 6.548], [1.654, 8.799, 7.052], [7.317, 7.693, 6.529], [6.32, 3.353, 6.584], [7.235, 3.448, 12.432], [8.706, 3.922, 12.846], [10.498, 6.438, 8.973], [6.573, 8.582, 10.2], [6.991, 2.047, 13.238], [3.289, 8.769, 6.883], [4.272, 9.977, 7.401], [4.626, 3.013, 18.073], [0.302, 9.873, 12.706], [0.857, 3.945, 13.811], [1.027, 1.058, 6.263], [6.293, 2.268, 9.71], [3.034, 5.487, 8.449], [4.771, 2.353, 10.357], [7.544, 6.204, 7.171], [10.197, 8.023, 11.0], [8.376, 9.32, 8.412], [4.026, 3.308, 11.458], [8.4, 10.196, 18.703], [3.107, 3.1, 7.558], [0.102, 6.146, 7.393], [7.594, 2.522, 5.999], [7.888, 10.376, 6.132], [5.262, 10.28, 12.239], [9.104, 5.886, 6.864], [1.35, 9.315, 8.594], [7.32, 1.592, 14.753], [9.83, 10.52, 10.23], [2.153, 6.84, 10.493], [2.081, 4.222, 8.093], [1.308, 1.248, 7.869], [0.946, 4.78, 7.086], [2.177, 1.953, 5.485], [10.405, 2.678, 11.347], [8.712, 1.345, 8.192], [8.644, 9.867, 15.893], [7.343, 9.203, 7.132], [6.665, 4.953, 6.591], [10.179, 10.002, 15.586], [1.139, 9.95, 6.005], [8.701, 2.216, 15.311], [3.446, 6.026, 9.931], [8.544, 0.18, 9.316], [5.803, 9.532, 7.524], [6.145, 2.661, 8.062], [0.892, 7.412, 6.744], [7.179, 6.339, 8.75], [7.074, 3.236, 10.8], [1.407, 3.569, 9.41], [9.828, 9.506, 11.526], [2.012, 0.276, 8.98], [4.918, 3.121, 5.747], [0.136, 5.514, 11.479], [10.025, 1.533, 5.903], [1.72, 0.958, 10.373], [5.836, 3.046, 16.868], [7.026, 6.26, 11.322], [3.613, 2.255, 6.258], [4.788, 6.892, 9.798], [7.592, 10.437, 14.711], [2.268, 9.679, 22.473], [9.274, 8.008, 23.603], [0.535, 5.571, 21.995], [0.59, 8.878, 20.368], [9.223, 2.67, 21.158], [9.139, 6.37, 15.802], [9.283, 4.581, 22.5], [0.081, 2.627, 15.751], [5.634, 7.72, 19.617], [7.524, 6.762, 23.731], [4.149, 8.697, 20.252], [7.423, 1.416, 21.29], [5.772, 1.615, 23.177], [9.447, 6.455, 18.119], [6.059, 6.817, 14.706], [0.912, 1.488, 14.307], [0.526, 6.256, 20.082], [3.862, 0.64, 17.092], [4.015, 0.28, 23.01], [7.516, 0.279, 23.022], [5.771, 8.016, 23.596], [0.462, 7.149, 15.468], [4.134, 3.801, 20.636], [9.153, 0.925, 19.468], [2.314, 9.536, 18.59], [4.026, 9.202, 24.313], [7.936, 0.065, 17.202], [9.274, 1.611, 23.193], [0.713, 0.211, 19.268], [1.351, 10.002, 14.33], [2.761, 2.11, 17.596], [4.035, 5.574, 21.993], [4.85, 8.099, 17.692], [2.273, 1.615, 23.175], [7.456, 9.068, 19.478], [2.263, 7.109, 21.796], [7.8, 4.894, 18.591], [4.139, 1.42, 21.312], [9.725, 9.258, 18.397], [8.558, 6.27, 13.951], [2.273, 2.558, 21.364], [5.785, 4.588, 22.49], [7.583, 6.439, 20.027], [0.513, 0.277, 23.02], [5.765, 7.108, 21.791], [4.024, 6.76, 23.734], [9.516, 3.954, 19.156], [0.52, 9.197, 24.322], [8.313, 9.845, 12.009], [5.286, 6.179, 16.387], [7.514, 9.2, 24.322], [3.754, 6.185, 19.98], [2.284, 4.585, 22.492], [0.525, 6.757, 23.74], [7.435, 3.848, 20.679], [7.539, 5.572, 21.993], [0.574, 3.624, 21.052], [2.433, 8.963, 16.036], [5.107, 9.385, 15.013], [5.773, 9.68, 22.461], [2.61, 2.691, 13.948], [7.419, 5.846, 16.819], [0.51, 5.049, 18.374], [9.428, 7.688, 19.756], [5.807, 2.633, 21.51], [2.27, 8.011, 23.602], [3.197, 0.743, 14.071], [2.788, 8.864, 13.318], [0.529, 1.114, 21.171], [9.277, 7.104, 21.795], [9.268, 9.675, 22.476], [2.309, 7.88, 19.818], [6.669, 9.39, 11.721], [6.734, 8.162, 13.0], [7.138, 3.224, 17.774], [1.987, 7.269, 16.267], [10.251, 4.581, 16.489], [6.613, 8.588, 14.721], [2.314, 3.085, 15.868], [2.424, 2.893, 11.693], [6.987, 6.272, 13.129], [1.722, 6.904, 17.999], [10.336, 4.097, 12.41], [6.341, 4.628, 13.105], [4.355, 3.12, 13.01], [2.418, 4.242, 18.473], [4.185, 9.835, 13.601], [0.705, 1.582, 17.383], [2.198, 1.682, 19.492], [5.548, 5.534, 18.517], [3.629, 9.456, 17.29], [3.348, 6.272, 15.914], [5.276, 4.281, 16.004], [4.076, 4.604, 19.022], [8.088, 8.316, 15.785]]}, "run_times": ["melt and quench of 2 cells with the learned potential PET-MAD, 64 runs (167 atoms): 1,915 to 5,042 s each on 4 vCPUs (AMD EPYC, Intel Xeon).", "r²SCAN relaxation, 128 runs (167 atoms): 102 to 1,306 s each on 16 vCPUs (AMD EPYC, Intel Xeon).", "HSE06 single point, 4 runs (167 atoms): 376 to 426 s each on 16 vCPUs (AMD EPYC)."]}